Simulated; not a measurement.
{"formula": "La3RhIn3Sn2", "space_group": "P-62m", "property": "electron–phonon coupling and superconductivity", "method": {"name": "Harmonic phonons and their coupling to the electrons by linear response in PBEsol, with spin–orbit coupling, and then the isotropic Eliashberg equations, with an assumed μ* of 0.13, the conventional value (arXiv:cond-mat/9604124), which we take at the phonons' root mean square energy", "program": "dft", "known_error": "In our tests on 11 heavy superconductors it gave 0.4 to 3.4 times the measured transition temperatures, and typically 0.8 times."}, "notes": ["The mesh of phonons stands for a supercell 14 Å wide. The electrons' smearing of 0.4 eV, with which the phonons were calculated, can hide a weak charge-density wave. For the sums over the Fermi surface, the phonons and their coupling were interpolated onto a much denser mesh.", "With an eighth of the points on the mesh for the Fermi surface, λ comes out within 1%. The full mesh's density of states is within 3% of the converged one. The phonons' own mesh wasn't refined. At q = (0, 0, 0.5) and q = (0.5, 0, 0.5) in the reciprocal axes of the cell that is given, where a distortion would double the primitive cell, the phonons are merely interpolated, so an instability there could be missed.", "A transition temperature of zero means that none was found down to 0.1 K.", "It's in PBEsol since we don't run r²SCAN's linear response with spin–orbit coupling."], "caution": "Some of these results are doubtful; see the notes after them.", "structure": {"cell": {"a": 7.767, "c": 4.626}, "sites": [["La", "3f", 0.3899, 0, 0], ["Rh", "1a", 0, 0, 0], ["In", "3g", 0.7718, 0, 0.5], ["Sn", "2d", "1/3", "2/3", 0.5]], "relaxed_in": "r²SCAN", "starting_structure": "a calculated one from the Alexandria database"}, "values": {"electron_phonon_coupling_lambda": 0.2, "lambda_by_the_element_that_moves": {"La": 0.07, "Rh": 0.02, "In": 0.06, "Sn": 0.05}, "three_lowest_branches_share_of_lambda_percent": 11, "most_strongly_coupled_share_of_the_zone_that_gives_half_of_lambda_percent": 42, "superconducting_temperature_K": 0.0, "superconducting_temperature_at_other_mu_star_K": {"0.10": 0, "0.16": 0}, "superconducting_temperature_anisotropic_K": 0.0, "sommerfeld_coefficient_with_phonon_enhancement_mJ_per_K2_per_mol_of_formula_units": 7.7, "states_of_both_spins_at_fermi_level_per_eV_per_atom": 0.3, "plasma_energy_eV": 2.4, "root_mean_square_fermi_speed_1e6_m_per_s": 0.43, "coupling_weighted_logarithmic_mean_phonon_energy_meV": 13, "coupling_weighted_root_mean_square_phonon_energy_meV": 14, "lambda_times_mean_square_phonon_energy_meV2": 39, "phonon_energy_below_which_half_of_lambda_lies_meV": 13, "highest_phonon_energy_meV": 21}, "ground_state": {"method": "r²SCAN", "program": "dft", "energy_above_hull_meV_per_atom": 0, "magnetic_order": "none"}, "notes_on_the_results": {"notes": ["The values aren't for the structure given, but for the one to which it relaxes again in PBEsol without spin–orbit coupling, where its volume is 4.0% smaller.", "The density of states is averaged over much less than 0.1 eV, and a mean over that range differs from it."]}, "run_times": {"this_property": ["PBEsol single point, 2 runs (9 atoms): 10 s (45 k-points) and 23 s (539 k-points) on 4 vCPUs (Intel Xeon).", "PBEsol relaxation (9 atoms, 200 k-points, 5 steps): 47 s on 4 vCPUs (Intel Xeon).", "PBEsol+SOC DFPT electron–phonon coupling with its ground state, Boltzmann resistivity and Eliashberg equations (9 atoms, 96 k-points, 12-point q-mesh, 2,592-point fine k- and q-mesh): 37 min on 60 vCPUs (Intel Xeon).", "Together these used 37 vCPU-hours."]}}